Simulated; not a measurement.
{"series": "Responses to fields and strains: ZrO2 with n Y on cation sites and n H on anion sites, in a cell of 32 formula units, stress-free", "what_changes": "the number n", "about": "These values are gathered from the members' own records, and the series may have further members that aren't given here. A pair of members is compared in the methods that have both. The methods disagree on it if two put it in opposite orders, each by more than any stated margin, and it's otherwise too close to tell if one is within that margin. Signs are counted likewise. A percentage is null where the mean size is within the margin. Agreement between methods doesn't show that they're right.", "quantities": [{"quantity": "the polar phase's mean static permittivity", "methods_and_checks": ["DFT, for one domain at 0 K, from structures that the learned potential PET-MAD proposed. Each functional has its own relaxations. Against measurements, the static permittivity of stress-free cells in r²SCAN+rVV10 had errors of −31 to +145% (8 values) in HfO2 and its alloys and −11 to +27% (6 values) in ZrO2 and its alloys."], "members": [{"member": "n = 0 (Zr32O64)", "r²SCAN+rVV10": 25.0, "r²SCAN": 25.8, "PBEsol": 26.4, "LDA": 24.5, "HSE06": 24.8}, {"member": "n = 1 (Zr31YO63H)", "r²SCAN+rVV10": 24.9, "r²SCAN": 25.7, "PBEsol": 26.2, "LDA": 24.4, "HSE06": 24.6}, {"member": "n = 2 (Zr30Y2O62H2)", "r²SCAN+rVV10": 24.7, "r²SCAN": 25.5, "PBEsol": 25.9, "LDA": 24.3, "HSE06": 24.5}], "agreement": {"margin": 0.2, "all methods": {"on_each_member's_sign": {"agree": 3, "disagree": 0}, "on_each_pair's_order": {"agree": 0, "disagree": 0, "too_close_to_tell": 3}}, "r²SCAN against r²SCAN+rVV10": {"on_each_member's_sign": {"agree": 3, "disagree": 0}, "on_each_pair's_order": {"agree": 1, "disagree": 0, "too_close_to_tell": 2}, "mean_difference": 0.8, "mean_absolute_difference_as_percent_of_the_mean_size": 3.2, "mean_absolute_difference_in_changes_between_members_as_percent_of_their_mean_size": 0.0}, "PBEsol against r²SCAN+rVV10": {"on_each_member's_sign": {"agree": 3, "disagree": 0}, "on_each_pair's_order": {"agree": 1, "disagree": 0, "too_close_to_tell": 2}, "mean_difference": 1.3, "mean_absolute_difference_as_percent_of_the_mean_size": 5.2, "mean_absolute_difference_in_changes_between_members_as_percent_of_their_mean_size": 66.7}, "LDA against r²SCAN+rVV10": {"on_each_member's_sign": {"agree": 3, "disagree": 0}, "on_each_pair's_order": {"agree": 0, "disagree": 0, "too_close_to_tell": 3}, "mean_difference": -0.467, "mean_absolute_difference_as_percent_of_the_mean_size": 1.9, "mean_absolute_difference_in_changes_between_members_as_percent_of_their_mean_size": 33.3}, "HSE06 against r²SCAN+rVV10": {"on_each_member's_sign": {"agree": 3, "disagree": 0}, "on_each_pair's_order": {"agree": 1, "disagree": 0, "too_close_to_tell": 2}, "mean_difference": -0.233, "mean_absolute_difference_as_percent_of_the_mean_size": 0.9, "mean_absolute_difference_in_changes_between_members_as_percent_of_their_mean_size": 33.3}}}, {"quantity": "the polar phase's e33, in C/m²", "methods_and_checks": ["DFT, for one domain at 0 K, from structures that the learned potential PET-MAD proposed. Each functional has its own relaxations. Signs are for an axis along the polarisation, as counted from the fluorite structure. This quantity wasn't checked against measurements in HfO2 or ZrO2."], "members": [{"member": "n = 0 (Zr32O64)", "r²SCAN+rVV10": -1.66, "r²SCAN": -1.48, "PBEsol": -1.56, "LDA": -1.78, "HSE06": -1.41}, {"member": "n = 1 (Zr31YO63H)", "r²SCAN+rVV10": -1.61, "r²SCAN": -1.42, "PBEsol": -1.51, "LDA": -1.73, "HSE06": -1.33}, {"member": "n = 2 (Zr30Y2O62H2)", "r²SCAN+rVV10": -1.55, "r²SCAN": -1.36, "PBEsol": -1.45, "LDA": -1.68, "HSE06": -1.26}], "agreement": {"margin": 0.015, "all methods": {"on_each_member's_sign": {"agree": 3, "disagree": 0}, "on_each_pair's_order": {"agree": 3, "disagree": 0}}, "r²SCAN against r²SCAN+rVV10": {"on_each_member's_sign": {"agree": 3, "disagree": 0}, "on_each_pair's_order": {"agree": 3, "disagree": 0}, "mean_difference": 0.187, "mean_absolute_difference_as_percent_of_the_mean_size": 11.6, "mean_absolute_difference_in_changes_between_members_as_percent_of_their_mean_size": 9.1}, "PBEsol against r²SCAN+rVV10": {"on_each_member's_sign": {"agree": 3, "disagree": 0}, "on_each_pair's_order": {"agree": 3, "disagree": 0}, "mean_difference": 0.1, "mean_absolute_difference_as_percent_of_the_mean_size": 6.2, "mean_absolute_difference_in_changes_between_members_as_percent_of_their_mean_size": 0.0}, "LDA against r²SCAN+rVV10": {"on_each_member's_sign": {"agree": 3, "disagree": 0}, "on_each_pair's_order": {"agree": 3, "disagree": 0}, "mean_difference": -0.123, "mean_absolute_difference_as_percent_of_the_mean_size": 7.7, "mean_absolute_difference_in_changes_between_members_as_percent_of_their_mean_size": 9.1}, "HSE06 against r²SCAN+rVV10": {"on_each_member's_sign": {"agree": 3, "disagree": 0}, "on_each_pair's_order": {"agree": 3, "disagree": 0}, "mean_difference": 0.273, "mean_absolute_difference_as_percent_of_the_mean_size": 17.0, "mean_absolute_difference_in_changes_between_members_as_percent_of_their_mean_size": 36.4}}}, {"quantity": "the polar phase's d33 with its plane clamped, in pm/V", "methods_and_checks": ["DFT, for one domain at 0 K, from structures that the learned potential PET-MAD proposed. Each functional has its own relaxations. Signs are for an axis along the polarisation, as counted from the fluorite structure. This quantity wasn't checked against measurements in HfO2 or ZrO2."], "members": [{"member": "n = 0 (Zr32O64)", "r²SCAN+rVV10": -4.43, "r²SCAN": -3.9, "PBEsol": -4.29, "LDA": -4.76, "HSE06": -3.56}, {"member": "n = 1 (Zr31YO63H)", "r²SCAN+rVV10": -4.34, "r²SCAN": -3.78, "PBEsol": -4.19, "LDA": -4.68, "HSE06": -3.4}, {"member": "n = 2 (Zr30Y2O62H2)", "r²SCAN+rVV10": -4.26, "r²SCAN": -3.67, "PBEsol": -4.11, "LDA": -4.6, "HSE06": -3.29}], "agreement": {"margin": 0.05, "all methods": {"on_each_member's_sign": {"agree": 3, "disagree": 0}, "on_each_pair's_order": {"agree": 3, "disagree": 0}}, "r²SCAN against r²SCAN+rVV10": {"on_each_member's_sign": {"agree": 3, "disagree": 0}, "on_each_pair's_order": {"agree": 3, "disagree": 0}, "mean_difference": 0.56, "mean_absolute_difference_as_percent_of_the_mean_size": 12.9, "mean_absolute_difference_in_changes_between_members_as_percent_of_their_mean_size": 35.3}, "PBEsol against r²SCAN+rVV10": {"on_each_member's_sign": {"agree": 3, "disagree": 0}, "on_each_pair's_order": {"agree": 3, "disagree": 0}, "mean_difference": 0.147, "mean_absolute_difference_as_percent_of_the_mean_size": 3.4, "mean_absolute_difference_in_changes_between_members_as_percent_of_their_mean_size": 5.9}, "LDA against r²SCAN+rVV10": {"on_each_member's_sign": {"agree": 3, "disagree": 0}, "on_each_pair's_order": {"agree": 3, "disagree": 0}, "mean_difference": -0.337, "mean_absolute_difference_as_percent_of_the_mean_size": 7.8, "mean_absolute_difference_in_changes_between_members_as_percent_of_their_mean_size": 5.9}, "HSE06 against r²SCAN+rVV10": {"on_each_member's_sign": {"agree": 3, "disagree": 0}, "on_each_pair's_order": {"agree": 3, "disagree": 0}, "mean_difference": 0.927, "mean_absolute_difference_as_percent_of_the_mean_size": 21.3, "mean_absolute_difference_in_changes_between_members_as_percent_of_their_mean_size": 58.8}}}, {"quantity": "the tetragonal phase's mean static permittivity", "methods_and_checks": ["DFT, for one domain at 0 K, from structures that the learned potential PET-MAD proposed. Each functional has its own relaxations. Against measurements, the static permittivity of stress-free cells in r²SCAN+rVV10 had errors of −31 to +145% (8 values) in HfO2 and its alloys and −11 to +27% (6 values) in ZrO2 and its alloys."], "members": [{"member": "n = 0 (Zr32O64)", "r²SCAN+rVV10": 48.7, "r²SCAN": 56.8, "PBEsol": 51.5, "LDA": 40.2, "HSE06": 52.3}, {"member": "n = 1 (Zr31YO63H)", "r²SCAN+rVV10": 47.6, "r²SCAN": 55.6, "PBEsol": 50.4, "LDA": 39.4, "HSE06": 51.6}, {"member": "n = 2 (Zr30Y2O62H2)", "r²SCAN+rVV10": 44.1, "r²SCAN": 51.9, "PBEsol": 46.5, "LDA": 36.9, "HSE06": 48.5}], "agreement": {"margin": 0.4, "all methods": {"on_each_member's_sign": {"agree": 3, "disagree": 0}, "on_each_pair's_order": {"agree": 3, "disagree": 0}}, "r²SCAN against r²SCAN+rVV10": {"on_each_member's_sign": {"agree": 3, "disagree": 0}, "on_each_pair's_order": {"agree": 3, "disagree": 0}, "mean_difference": 7.97, "mean_absolute_difference_as_percent_of_the_mean_size": 17.0, "mean_absolute_difference_in_changes_between_members_as_percent_of_their_mean_size": 6.5}, "PBEsol against r²SCAN+rVV10": {"on_each_member's_sign": {"agree": 3, "disagree": 0}, "on_each_pair's_order": {"agree": 3, "disagree": 0}, "mean_difference": 2.67, "mean_absolute_difference_as_percent_of_the_mean_size": 5.7, "mean_absolute_difference_in_changes_between_members_as_percent_of_their_mean_size": 8.7}, "LDA against r²SCAN+rVV10": {"on_each_member's_sign": {"agree": 3, "disagree": 0}, "on_each_pair's_order": {"agree": 3, "disagree": 0}, "mean_difference": -7.97, "mean_absolute_difference_as_percent_of_the_mean_size": 17.0, "mean_absolute_difference_in_changes_between_members_as_percent_of_their_mean_size": 28.3}, "HSE06 against r²SCAN+rVV10": {"on_each_member's_sign": {"agree": 3, "disagree": 0}, "on_each_pair's_order": {"agree": 3, "disagree": 0}, "mean_difference": 4.0, "mean_absolute_difference_as_percent_of_the_mean_size": 8.5, "mean_absolute_difference_in_changes_between_members_as_percent_of_their_mean_size": 17.4}}}, {"quantity": "the monoclinic phase's mean static permittivity", "methods_and_checks": ["DFT, for one domain at 0 K, from structures that the learned potential PET-MAD proposed. Each functional has its own relaxations. Against measurements, the static permittivity of stress-free cells in r²SCAN+rVV10 had errors of −31 to +145% (8 values) in HfO2 and its alloys and −11 to +27% (6 values) in ZrO2 and its alloys."], "members": [{"member": "n = 0 (Zr32O64)", "r²SCAN+rVV10": 19.8, "r²SCAN": 20.1, "PBEsol": 20.6, "LDA": 19.5, "HSE06": 19.2}, {"member": "n = 1 (Zr31YO63H)", "r²SCAN+rVV10": 19.4, "r²SCAN": 19.8, "PBEsol": 20.3, "LDA": 19.1, "HSE06": 19.0}, {"member": "n = 2 (Zr30Y2O62H2)", "r²SCAN+rVV10": 19.1, "r²SCAN": 19.5, "PBEsol": 19.9, "LDA": 18.8, "HSE06": 18.8}], "agreement": {"margin": 0.2, "all methods": {"on_each_member's_sign": {"agree": 3, "disagree": 0}, "on_each_pair's_order": {"agree": 1, "disagree": 0, "too_close_to_tell": 2}}, "r²SCAN against r²SCAN+rVV10": {"on_each_member's_sign": {"agree": 3, "disagree": 0}, "on_each_pair's_order": {"agree": 3, "disagree": 0}, "mean_difference": 0.367, "mean_absolute_difference_as_percent_of_the_mean_size": 1.9, "mean_absolute_difference_in_changes_between_members_as_percent_of_their_mean_size": 14.3}, "PBEsol against r²SCAN+rVV10": {"on_each_member's_sign": {"agree": 3, "disagree": 0}, "on_each_pair's_order": {"agree": 3, "disagree": 0}, "mean_difference": 0.833, "mean_absolute_difference_as_percent_of_the_mean_size": 4.3, "mean_absolute_difference_in_changes_between_members_as_percent_of_their_mean_size": 14.3}, "LDA against r²SCAN+rVV10": {"on_each_member's_sign": {"agree": 3, "disagree": 0}, "on_each_pair's_order": {"agree": 3, "disagree": 0}, "mean_difference": -0.3, "mean_absolute_difference_as_percent_of_the_mean_size": 1.5, "mean_absolute_difference_in_changes_between_members_as_percent_of_their_mean_size": 0.0}, "HSE06 against r²SCAN+rVV10": {"on_each_member's_sign": {"agree": 3, "disagree": 0}, "on_each_pair's_order": {"agree": 1, "disagree": 0, "too_close_to_tell": 2}, "mean_difference": -0.433, "mean_absolute_difference_as_percent_of_the_mean_size": 2.2, "mean_absolute_difference_in_changes_between_members_as_percent_of_their_mean_size": 42.9}}}]}